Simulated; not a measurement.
{"formula": "YPdSi", "space_group": "Pmmn", "property": "surface energy and work function", "of": {"face": "(0 0 1)", "termination": "Pd, with Si at 1.24 Å beneath it as cut"}, "method": {"name": "r²SCAN on a slab", "program": "dft", "known_error": "In our r²SCAN tests, work functions were 0.2 eV too low on average and up to 0.7 (37 faces of 16 crystals), and five elements' mean surface energies within 21% of measurement; compounds' are untested."}, "notes": ["The surface stress is rough: in our test on one face of a metal, it went from 0.8 to 1.9 N/m with the mesh and the thickness.", "The cut isn't flat, but goes round some atoms.", "The cut breaks 26.5 Y–Pd (3.09 to 3.12 Å), 13.2 Y–Si (3.12 to 3.16 Å) and 6.6 Pd–Si (2.52 Å) bonds per nm², for the two new faces together.", "The slab is bare and stoichiometric. A learned potential (PET-OMat) chose its cut and starting positions, from which r²SCAN relaxed it. A reconstruction may have been missed, and no other thickness was tried."], "values": {"surface_energy_J_per_m2": 1.65, "work_function_eV": 3.8, "tensile_surface_stress_averaged_over_directions_N_per_m": 0.5, "outer_atoms_move_out_from_slab_middle_A": {"Pd": -0.23}}, "structure": {"origin_choice": 2, "cell": {"a": 4.322, "b": 13.996, "c": 7.437}, "sites": [["Y", "2a", 0.25, 0.25, 0.1995], ["Y", "2b", 0.25, 0.75, 0.2081], ["Y", "4e", 0.25, 0.002, 0.2891], ["Pd", "4e", 0.25, 0.1419, 0.5762], ["Pd", "4e", 0.25, 0.5947, 0.9186], ["Si", "4e", 0.25, 0.1036, 0.9077], ["Si", "4e", 0.25, 0.6576, 0.5904]], "relaxed_in": "r²SCAN", "starting_structure": "a calculated one from the Materials Project", "slab": {"atoms": 48, "thickness_A": 14.9, "surface_cell": {"a": 4.32, "b": 14.0, "gamma": 90.0}}}, "ground_state": {"method": "r²SCAN", "program": "dft", "energy_above_hull_meV_per_atom": 0, "magnetic_order": "none"}, "notes_on_the_results": {"notes": ["Another cut of this face gives 1.73 J/m²."]}, "run_times": {"this_property": ["The learned potential PET-OMat, first guess at the structure, which DFT may not use (24 atoms): 10 s on 4 vCPUs (AMD EPYC).", "The learned potential PET-OMat, screening and relaxations of candidate slabs, 4 runs: from 50 s (at most 112 atoms, 1 face) to 4.8 min (at most 112 atoms, 12 faces) on 16 vCPUs (AMD EPYC), summing to 9.2 min.", "r²SCAN relaxation in a fixed cell, 5 runs (cell with vacuum): from 27 s (24 atoms, 45 k-points, 5 steps) to 94 s (72 atoms, 18 k-points, 6 steps) on 16 vCPUs (AMD EPYC), summing to 4.5 min.", "r²SCAN single point, 8 runs: from 26 s (24 atoms, 104 k-points, cell with vacuum) to 82 s (72 atoms, 39 k-points, cell with vacuum) on 16 vCPUs (AMD EPYC), summing to 6.6 min.", "Together these used 5.4 vCPU-hours.", "These runs were for 5 cuts of its faces together."]}}